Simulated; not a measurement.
{"series": "on hydroxylated monoclinic HfO₂(-111), with 2.3 terminal OH and 2.3 bridging OH per nm²: first MCl₄ binds at O–H and loses Cl as HCl; then H₂O replaces the grafted group's Cl with OH, releasing HCl (three times); and in this step the grafted group loses OH as H₂O to another O–H", "what_changes": "the central atom M", "about": "These values are gathered from the members' own records, and the series may have further members that aren't given here. A pair of members is compared in the methods that have both. The methods disagree on it if two put it in opposite orders, each by more than any stated margin, and it's otherwise too close to tell if one is within that margin. Signs are counted likewise. A percentage is null where the mean size is within the margin. Agreement between methods doesn't show that they're right.", "quantities": [{"quantity": "the barrier from the lowest earlier minimum on the surface to the saddle, in eV", "methods_and_checks": ["Plane-wave PAW DFT on slabs in VASP 6.6.1, with no zero-point terms. A learned potential proposed the structures, r²SCAN+rVV10 converged them, and any other method is a single point on those. This sort of step hasn't been checked against measurements. Where 17 of our saddles' energies from the gas were set against experiments, mostly for small molecules on silicon and metals, r²SCAN+rVV10 was off by 0.38 eV on average (70% of their mean size), and too low in 16. On the same structures the error was 0.30 eV (55%) in rev-vdW-DF2, 0.28 eV (51%) in RPBE. These checks, and any counts of repeated searches, are from calculations in our DFT code, another code. On our DFT code's structures for 81 cases, VASP's barriers and energies differed from that code's by a mean 0.016 eV in r²SCAN+rVV10 (1.4% of their mean size), by 0.009 eV or less in HSE06-D3(BJ) and RPBE (under 1%), and by 0.031 eV in rev-vdW-DF2 (3%). In the 38 quickest of 64 cases that were repeated whole, r²SCAN+rVV10's values differed by a median 0.013 eV (1%). But three of those searches ended with another path or site, and had values up to fourfold, or 1.5 eV, apart. RPBE has no dispersion term, so can put a state that dispersion binds, as it does a large adsorbed molecule, far too high. The methods' agreement is therefore also counted without it."], "members": [{"member": "Ge", "note": "Its own record lists a doubt. Its largest rise ends at a product far above its lowest.", "r²SCAN+rVV10": 1.35, "HSE06-D3(BJ)": 1.34, "rev-vdW-DF2": 1.21, "RPBE": 1.34}, {"member": "Sn", "note": "Its own record lists a doubt. Its largest rise ends at a product far above its lowest.", "r²SCAN+rVV10": 1.33, "HSE06-D3(BJ)": 1.32, "rev-vdW-DF2": 1.18, "RPBE": 1.06}], "agreement": {"margin": 0.03, "all methods but RPBE": {"on_each_member's_sign": {"agree": 2, "disagree": 0}, "on_each_pair's_order": {"agree": 0, "disagree": 0, "too_close_to_tell": 1}}, "all methods": {"on_each_member's_sign": {"agree": 2, "disagree": 0}, "on_each_pair's_order": {"agree": 0, "disagree": 0, "too_close_to_tell": 1}}, "HSE06-D3(BJ) against r²SCAN+rVV10": {"on_each_member's_sign": {"agree": 2, "disagree": 0}, "on_each_pair's_order": {"agree": 0, "disagree": 0, "too_close_to_tell": 1}, "mean_difference": -0.01, "mean_absolute_difference_as_percent_of_the_mean_size": 0.7, "mean_absolute_difference_in_changes_between_members_as_percent_of_their_mean_size": null}, "rev-vdW-DF2 against r²SCAN+rVV10": {"on_each_member's_sign": {"agree": 2, "disagree": 0}, "on_each_pair's_order": {"agree": 0, "disagree": 0, "too_close_to_tell": 1}, "mean_difference": -0.145, "mean_absolute_difference_as_percent_of_the_mean_size": 10.8, "mean_absolute_difference_in_changes_between_members_as_percent_of_their_mean_size": null}, "RPBE against r²SCAN+rVV10": {"on_each_member's_sign": {"agree": 2, "disagree": 0}, "on_each_pair's_order": {"agree": 0, "disagree": 0, "too_close_to_tell": 1}, "mean_difference": -0.14, "mean_absolute_difference_as_percent_of_the_mean_size": 10.4, "mean_absolute_difference_in_changes_between_members_as_percent_of_their_mean_size": null}}}, {"quantity": "the largest rise on the whole way from the reactants to the products, any desorption included, in eV", "methods_and_checks": ["Plane-wave PAW DFT on slabs in VASP 6.6.1, with no zero-point terms. A learned potential proposed the structures, r²SCAN+rVV10 converged them, and any other method is a single point on those. This sort of step hasn't been checked against measurements. Where 17 of our saddles' energies from the gas were set against experiments, mostly for small molecules on silicon and metals, r²SCAN+rVV10 was off by 0.38 eV on average (70% of their mean size), and too low in 16. On the same structures the error was 0.30 eV (55%) in rev-vdW-DF2, 0.28 eV (51%) in RPBE. These checks, and any counts of repeated searches, are from calculations in our DFT code, another code. On our DFT code's structures for 81 cases, VASP's barriers and energies differed from that code's by a mean 0.016 eV in r²SCAN+rVV10 (1.4% of their mean size), by 0.009 eV or less in HSE06-D3(BJ) and RPBE (under 1%), and by 0.031 eV in rev-vdW-DF2 (3%). In the 38 quickest of 64 cases that were repeated whole, r²SCAN+rVV10's values differed by a median 0.013 eV (1%). But three of those searches ended with another path or site, and had values up to fourfold, or 1.5 eV, apart. RPBE has no dispersion term, so can put a state that dispersion binds, as it does a large adsorbed molecule, far too high. The methods' agreement is therefore also counted without it."], "members": [{"member": "Ge", "note": "Its own record lists a doubt. Its largest rise ends at a product far above its lowest.", "r²SCAN+rVV10": 2.3, "HSE06-D3(BJ)": 2.11, "rev-vdW-DF2": 2.02, "RPBE": 1.34}, {"member": "Sn", "note": "Its own record lists a doubt. Its largest rise ends at a product far above its lowest.", "r²SCAN+rVV10": 2.96, "HSE06-D3(BJ)": 2.8, "rev-vdW-DF2": 2.6, "RPBE": 1.89}], "agreement": {"margin": 0.03, "all methods but RPBE": {"on_each_member's_sign": {"agree": 2, "disagree": 0}, "on_each_pair's_order": {"agree": 1, "disagree": 0}}, "all methods": {"on_each_member's_sign": {"agree": 2, "disagree": 0}, "on_each_pair's_order": {"agree": 1, "disagree": 0}}, "HSE06-D3(BJ) against r²SCAN+rVV10": {"on_each_member's_sign": {"agree": 2, "disagree": 0}, "on_each_pair's_order": {"agree": 1, "disagree": 0}, "mean_difference": -0.175, "mean_absolute_difference_as_percent_of_the_mean_size": 6.7, "mean_absolute_difference_in_changes_between_members_as_percent_of_their_mean_size": 4.5}, "rev-vdW-DF2 against r²SCAN+rVV10": {"on_each_member's_sign": {"agree": 2, "disagree": 0}, "on_each_pair's_order": {"agree": 1, "disagree": 0}, "mean_difference": -0.32, "mean_absolute_difference_as_percent_of_the_mean_size": 12.2, "mean_absolute_difference_in_changes_between_members_as_percent_of_their_mean_size": 12.1}, "RPBE against r²SCAN+rVV10": {"on_each_member's_sign": {"agree": 2, "disagree": 0}, "on_each_pair's_order": {"agree": 1, "disagree": 0}, "mean_difference": -1.01, "mean_absolute_difference_as_percent_of_the_mean_size": 38.6, "mean_absolute_difference_in_changes_between_members_as_percent_of_their_mean_size": 16.7}}}, {"quantity": "the reaction energy, in eV", "methods_and_checks": ["Plane-wave PAW DFT on slabs in VASP 6.6.1, with no zero-point terms. A learned potential proposed the structures, r²SCAN+rVV10 converged them, and any other method is a single point on those. This sort of step hasn't been checked against measurements. Where 17 of our saddles' energies from the gas were set against experiments, mostly for small molecules on silicon and metals, r²SCAN+rVV10 was off by 0.38 eV on average (70% of their mean size), and too low in 16. On the same structures the error was 0.30 eV (55%) in rev-vdW-DF2, 0.28 eV (51%) in RPBE. These checks, and any counts of repeated searches, are from calculations in our DFT code, another code. On our DFT code's structures for 81 cases, VASP's barriers and energies differed from that code's by a mean 0.016 eV in r²SCAN+rVV10 (1.4% of their mean size), by 0.009 eV or less in HSE06-D3(BJ) and RPBE (under 1%), and by 0.031 eV in rev-vdW-DF2 (3%). In the 38 quickest of 64 cases that were repeated whole, r²SCAN+rVV10's values differed by a median 0.013 eV (1%). But three of those searches ended with another path or site, and had values up to fourfold, or 1.5 eV, apart. RPBE has no dispersion term, so can put a state that dispersion binds, as it does a large adsorbed molecule, far too high. The methods' agreement is therefore also counted without it."], "members": [{"member": "Ge", "note": "Its own record lists a doubt. Its largest rise ends at a product far above its lowest.", "r²SCAN+rVV10": 1.71, "HSE06-D3(BJ)": 1.59, "rev-vdW-DF2": 1.44, "RPBE": 0.76}, {"member": "Sn", "note": "Its own record lists a doubt. Its largest rise ends at a product far above its lowest.", "r²SCAN+rVV10": 2.19, "HSE06-D3(BJ)": 2.08, "rev-vdW-DF2": 1.88, "RPBE": 1.22}], "agreement": {"margin": 0.03, "all methods but RPBE": {"on_each_member's_sign": {"agree": 2, "disagree": 0}, "on_each_pair's_order": {"agree": 1, "disagree": 0}}, "all methods": {"on_each_member's_sign": {"agree": 2, "disagree": 0}, "on_each_pair's_order": {"agree": 1, "disagree": 0}}, "HSE06-D3(BJ) against r²SCAN+rVV10": {"on_each_member's_sign": {"agree": 2, "disagree": 0}, "on_each_pair's_order": {"agree": 1, "disagree": 0}, "mean_difference": -0.115, "mean_absolute_difference_as_percent_of_the_mean_size": 5.9, "mean_absolute_difference_in_changes_between_members_as_percent_of_their_mean_size": 2.1}, "rev-vdW-DF2 against r²SCAN+rVV10": {"on_each_member's_sign": {"agree": 2, "disagree": 0}, "on_each_pair's_order": {"agree": 1, "disagree": 0}, "mean_difference": -0.29, "mean_absolute_difference_as_percent_of_the_mean_size": 14.9, "mean_absolute_difference_in_changes_between_members_as_percent_of_their_mean_size": 8.3}, "RPBE against r²SCAN+rVV10": {"on_each_member's_sign": {"agree": 2, "disagree": 0}, "on_each_pair's_order": {"agree": 1, "disagree": 0}, "mean_difference": -0.96, "mean_absolute_difference_as_percent_of_the_mean_size": 49.2, "mean_absolute_difference_in_changes_between_members_as_percent_of_their_mean_size": 4.2}}}]}